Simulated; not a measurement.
{"formula": "CuAl3P2Se2", "space_group": "P-4m2", "property": "self-trapping of a carrier as a small polaron", "of": {"carrier": "electron"}, "method": {"name": "r²SCAN supercell at one k-point, searched from several distortions in PBEsol, with the carrier's self-interaction avoided by taking its energy from an orbital of the distorted, neutral cell and its forces from a run with a twentieth of it", "program": "VASP 6.6.1, with our DFT code for the permittivities", "known_error": "In 34 cases in oxides and halides, of which only three were free holes, it agreed with measurement on whether a carrier traps itself."}, "notes": ["A starting distortion around a single atom was calculated for Al and Cu, and for no other element.", "Only a few of the crystal's bonds and sites were distorted, so a trap elsewhere isn't ruled out.", "The remaining notes are on the crystal's structure and ground state.", "r²SCAN puts Cu's and Ag's filled d levels too high, so such a compound's gap is typically 0.6 to 1.1 eV too narrow, and can close."], "structure": {"cell": {"a": 3.891, "c": 11.126}, "sites": [["Cu", "1a", 0, 0, 0], ["Al", "1d", 0, 0, 0.5], ["Al", "2f", 0.5, 0.5, 0.2558], ["P", "2g", 0, 0.5, 0.3773], ["Se", "2g", 0, 0.5, 0.8731]], "relaxed_in": "r²SCAN", "starting_structure": "a calculated one, made by putting other elements into a structure from the Materials Project or the Crystallography Open Database and relaxing it with the learned potential PET-OMat"}, "values": {"trapping_energy_eV": 0.0}, "ground_state": {"method": "r²SCAN", "program": "our DFT code", "energy_above_hull_meV_per_atom": 6, "magnetic_order": "none"}, "notes_on_the_results": {"notes": ["The supercell has 64 atoms, and its images lie 11.0 Å apart. In that cell, at one mean-value k-point, away from Γ, VASP relaxed four starting distortions with PBEsol, in which none bound the electron, and then the likeliest of them with r²SCAN. In r²SCAN, at that k-point, the undistorted cell's lowest empty orbital is 56% on Al, 22% on P, 13% on Se and 9% on Cu, counting only what lies within spheres about the atoms, which would miss much of it if it is s-like.", "No self-trapped electron was found. From the likeliest starting structure it spread too far to count as localised in both functionals, even when the forces that it exerts on the atoms were artificially increased. So the trapping energy is given as 0. A large polaron, wider than the cell, isn't ruled out."]}, "run_times": {"this_property": ["Our DFT code, r²SCAN single point (8 atoms, 50 k-points): 7 s on 4 vCPUs (AMD EPYC).", "Our DFT code, r²SCAN DFPT Γ-point phonons, permittivity and Born charges with their ground state (8 atoms, 128 k-points, further k-points of its own for the field's response): 35 s on 16 vCPUs (AMD EPYC)."]}}